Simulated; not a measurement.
{"formula": "Nb6WMn", "space_group": "I4/mmm", "property": "Bader charges", "method": {"name": "r²SCAN, with Bader's analysis of the density", "program": "our DFT code", "known_error": "In our tests on over 100 crystals, our DFT code's and VASP's mean charges of an element differed by 0.01 e in the median, and by about 0.3 e at most, in perchlorates, where our DFT code's match a calculation with all the electrons."}, "notes": ["Sites are numbered by element in the order of the structure's list, and are given only where an element's atoms differ by 0.05 e or more.", "A Bader charge is not an oxidation state: in a salt it's usually smaller, and in an alloy it also counts how the atoms share the space.", "Our own script averages the atoms' charges, and gives any maximum of the density on a bond between two like atoms of a non-metal or metalloid to those atoms.", "Electrons between the atoms, as in an electride, count as an atom's unless the density has a maximum there.", "The values leave out spin–orbit coupling.", "The remaining notes are on the crystal's structure and ground state.", "r²SCAN can give a metal moments that are too large, or that the real one lacks, and can choose the wrong order."], "values": {"mean_charges_e": {"Nb": 0.21, "W": -1.0, "Mn": -0.24}, "charges_of_unlike_sites_e": {"Nb1": 0.02, "Nb2": 0.3}, "mean_basin_volumes_Å3": {"Nb": 16.8, "W": 21.0, "Mn": 14.7}}, "structure": {"cell": {"a": 4.598, "c": 12.939}, "sites": [["Nb", "4e", 0, 0, 0.2513], ["Nb", "8g", 0, 0.5, 0.1221], ["W", "2a", 0, 0, 0], ["Mn", "2b", 0, 0, 0.5]], "relaxed_in": "r²SCAN", "starting_structure": "a calculated one from the Alexandria database"}, "ground_state": {"method": "r²SCAN", "program": "our DFT code", "energy_above_hull_meV_per_atom": 53, "magnetic_order": "antiferromagnetic"}, "run_times": {"this_property": ["Our DFT code, r²SCAN single point with Bader charges (16 atoms, 320 k-points, spin-polarised): 49 s on 16 vCPUs (AMD EPYC)."]}}